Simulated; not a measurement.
{"what": "Decomposition of MoCl5 in the gas", "formula": "MoCl5", "about": "The first step by which one uncharged molecule falls into two, in the gas, which competes with atomic layer deposition. Routes of several steps, chains of radicals, reactions between molecules and those on surfaces weren't searched, and any of them can be far faster. The molecule is a precursor, a co-reactant or a possible by-product of a cycle that deposits a conductor, and may never have been made. Formulas show which atoms are joined, and no multiple bonds.", "method": {"program": "The DFT code, in Gaussian basis sets, with all electrons and scalar relativity (X2C), but for the values that are marked as in plane waves.", "search": "The learned potential OrbMol-v2 searched each species' shapes, conformers and spins. It also ranked the breaking of every bond outside a ring, and the usual eliminations, in which an atom or group moves through a ring of up to six to another that then leaves. It sought the saddles of up to six with low products. DFT followed the loss of each ligand from a metal, and what the potential found likeliest of the rest. Retro-ene steps, those that break two bonds of a ring, and most within one alkyl group weren't searched.", "structures": "The lowest few forms of each low spin, and the saddles, were relaxed in PBE0-D3(BJ), which also gave the harmonic vibrations. That used x2c-TZVPPall on C and H, and the energies' basis on other atoms.", "energies": "Single points on those structures, each with a search for lower electronic states, in x2c-TZVPPall (quadruple zeta from K on) with added diffuse functions, and with no counterpoise correction. Open shells are unrestricted, and so is a singlet where that lowers it. Each species has the spin that is lowest in ωB97M-V, which is the main method, and a saddle has the molecule's. ωB97M(2) is a double hybrid, which can fail badly for a partly filled d shell.", "CCSD(T)": "On restricted Hartree–Fock orbitals, in x2c-TZVPPall, plus MP2's change on going to x2c-QZVPPall with added diffuse functions. Hf to Hg instead have cc-pwCVTZ-PP and cc-pwCVQZ-PP, with core potentials. The valence is correlated, with any shells just under it. It isn't extrapolated to a complete basis.", "plane_waves": "Four functionals that are used on metals' surfaces are shown for comparison, and enter no rate. They are PAW single points on the same structures and spins, with 10 Å or more between periodic images, and cutoffs centred on 510 or 570 eV. RPBE has no dispersion, and optB88-vdW is close kin to rev-vdW-DF2, so their agreement shows little.", "thermal_terms": "An ideal gas of rigid rotors with unscaled harmonic vibrations, in one conformer. The entropy of modes under about 100 cm⁻¹ is damped by Grimme's formula. All the methods share these terms, and the spin–orbit shift.", "charges_and_bond_orders": "Intrinsic charges come from the DFT code's own form of intrinsic atomic orbitals, and bond orders are Wiberg–Mayer indices in similar orbitals.", "rates": "A channel with a saddle has transition-state theory's rate, with no tunnelling. One without is a rough ceiling, as no path was calculated: the equilibrium constant, times the rate at which its products would rejoin at every collision of hard spheres 5 Å across. That ceiling and kT/h cap every channel. A barrier to rejoining, a change of spin or the need to line up can make the real rate lower by powers of ten. Each is then slowed to 100 Pa of N2 by Lindemann and Hinshelwood's formula, with strong collisions and harmonic states. They're forward rates alone, and an error of 10 kJ/mol changes one 8-fold at 300 °C. The shared entropies' error can be tenfold too, and isn't in the spread."}, "check_against_measurements": "On 30 measured transition metals' bond enthalpies (nearly all to F, Cl or methyl, and none of them to Zr or Hf), ωB97M-V is off by a mean of 18 kJ/mol (4.8%), and passes the marks that were set beforehand. On 19 measured enthalpies of splitting dimers (halides of Li, Na, K, Al, Ga, In, Sn and Fe, and Al2Me6), ωB97M-V is off by a mean of 5 kJ/mol (3.1%), and passes the marks that were set beforehand. Its cases on iron's chlorides hadn't all given a value. Against 5 measured rates of silanes' and aluminium alkyls' eliminations at high pressure, the rates were off by a mean factor of 18.1 in ωB97M-V, 19.8 in PBE0-D3(BJ) and 86.0 in r²SCAN-D4. As free-energy barriers, in ωB97M-V, 8 differences between them of over 0.2 eV (0.68 on average) were 29% off, and 100% had the right sign. So ωB97M-V missed our pass mark (tenfold, with differences under 50% off and 85% right in sign). No transition metal's rate was checked, nor the slowing at low pressure.", "searched": {"starts_of_the_molecule": 20, "channels_ranked_by_the_learned_potential": 2, "saddles_sought": 0, "saddles_that_it_found": 0}, "doubts": ["Some of these results are doubtful; see the notes after them."], "channels": [{"reaction": "MoCl5 → MoCl4 + Cl", "how": "a ligand leaves the metal", "products_less_the_molecule": {"enthalpy_at_298_K_kJ_per_mol": {"ωB97M-V": 165.0, "PBE0-D3(BJ)": 181.7, "r²SCAN-D4": 204.3, "ωB97M(2)": 185.4, "CCSD(T)": 174.6}, "agreement": "They agree on its sign, and span 39 kJ/mol, or 24% of ωB97M-V's.", "the_same_in_plane_waves": {"rev-vdW-DF2": 233.3, "r²SCAN+rVV10": 208.2, "optB88-vdW": 227.7, "RPBE": 185.3}, "spin–orbit_shift_within_those_kJ_per_mol (self-consistent two-component PBE0's)": -2.2, "PBE0-D3(BJ)_entropy_at_298_K_and_1_bar_J_per_mol_K": 137}, "ceiling_on_the_forward_rate_at_300_°C": {"log10_per_s_in_100_Pa_of_N2": {"ωB97M-V": 0.4, "PBE0-D3(BJ)": -0.8, "r²SCAN-D4": -2.4, "ωB97M(2)": -1.0, "CCSD(T)": -0.3}, "in_ωB97M-V": {"at_high_pressure": {"log10_per_s": 1.8, "Arrhenius_energy_kJ_per_mol": 160, "log10_of_the_prefactor_per_s": 16.4}, "log10_of_the_share_of_10_Pa_of_this_reactant_that_this_step_alone_would_split_at_equilibrium": -2.0}}}], "oligomers": {"Mo2Cl10 → 2 MoCl5": {"enthalpy_at_298_K_kJ_per_mol": {"ωB97M-V": 53.0, "PBE0-D3(BJ)": 57.4, "r²SCAN-D4": 51.9, "ωB97M(2)": 73.9, "CCSD(T)": 63.7}, "agreement": "They agree on its sign, and span 22 kJ/mol, or 42% of ωB97M-V's.", "the_same_in_plane_waves": {"rev-vdW-DF2": 49.0, "r²SCAN+rVV10": 57.9, "optB88-vdW": 56.4, "RPBE": -29.2}, "spin–orbit_shift_within_those_kJ_per_mol (self-consistent two-component PBE0's)": -2.1, "PBE0-D3(BJ)_entropy_at_298_K_and_1_bar_J_per_mol_K": 194}, "log10_of_the_share_of_formula_units_that_are_single_in_10_Pa": {"100 °C": {"ωB97M-V": 0.0, "PBE0-D3(BJ)": 0.0, "r²SCAN-D4": 0.0, "ωB97M(2)": 0.0, "CCSD(T)": 0.0}, "200 °C": {"ωB97M-V": 0.0, "PBE0-D3(BJ)": 0.0, "r²SCAN-D4": 0.0, "ωB97M(2)": 0.0, "CCSD(T)": 0.0}, "300 °C": {"ωB97M-V": 0.0, "PBE0-D3(BJ)": 0.0, "r²SCAN-D4": 0.0, "ωB97M(2)": 0.0, "CCSD(T)": 0.0}, "400 °C": {"ωB97M-V": 0.0, "PBE0-D3(BJ)": 0.0, "r²SCAN-D4": 0.0, "ωB97M(2)": 0.0, "CCSD(T)": 0.0}}}, "these_channels_together": {"conditions": "10 Pa of the vapour in 100 Pa of N2. In ωB97M-V at 300 °C the fastest is MoCl5 → MoCl4 + Cl, which has only a ceiling. Each channel is weighted by the share of the formula units that are in its reactant.", "fastest_of_them_at_300_°C": "the same in every method", "log10_of_the_ceiling_on_the_forward_rate_per_s": {"100 °C": {"ωB97M-V": -6.4, "PBE0-D3(BJ)": -8.6, "r²SCAN-D4": -11.7, "ωB97M(2)": -9.1, "CCSD(T)": -7.7}, "200 °C": {"ωB97M-V": -2.2, "PBE0-D3(BJ)": -3.7, "r²SCAN-D4": -5.9, "ωB97M(2)": -4.0, "CCSD(T)": -3.0}, "300 °C": {"ωB97M-V": 0.4, "PBE0-D3(BJ)": -0.8, "r²SCAN-D4": -2.4, "ωB97M(2)": -1.0, "CCSD(T)": -0.3}, "400 °C": {"ωB97M-V": 2.0, "PBE0-D3(BJ)": 1.1, "r²SCAN-D4": -0.1, "ωB97M(2)": 0.9, "CCSD(T)": 1.5}}, "spread_across_methods_in_powers_of_ten": {"100 °C": 5.2, "200 °C": 3.7, "300 °C": 2.8, "400 °C": 2.2}, "°C_at_which_the_ceiling_on_the_forward_rate_reaches_0.01_per_s": {"ωB97M-V": 205, "PBE0-D3(BJ)": 250, "r²SCAN-D4": 315, "ωB97M(2)": 260, "CCSD(T)": 230}, "°C_at_which_MoCl5 → MoCl4 + Cl_alone_would_split_1%_of_10_Pa_of_its_reactant_at_equilibrium": {"ωB97M-V": 300, "PBE0-D3(BJ)": 360, "r²SCAN-D4": 440, "ωB97M(2)": 370, "CCSD(T)": 335}}, "species": [{"species": "MoCl5", "spin_in_ωB97M-V": "doublet", "spins_relaxed_in_DFT": ["doublet"], "in_PBE0-D3(BJ)": {"ligands": [{"ligand": "Cl", "count": 2, "distances_Å": {"Mo–Cl": [2.23]}, "summed_bond_order": 1.02, "intrinsic_charge_e": -0.21}, {"ligand": "Cl", "count": 2, "distances_Å": {"Mo–Cl": [2.291]}, "summed_bond_order": 0.89, "intrinsic_charge_e": -0.31}, {"ligand": "Cl", "count": 1, "distances_Å": {"Mo–Cl": [2.205]}, "summed_bond_order": 1.07, "intrinsic_charge_e": -0.17}], "centre's_charge_e": {"intrinsic": 1.2, "Bader": 2.09}, "dipole_moment_D": 0.82, "highest_filled_level_eV": -7.73, "orbital_gap_eV": 2.44, "zero_point_energy_kJ_per_mol": 17.7, "entropy_at_298_K_J_per_mol_K": 401, "atoms_Å": "Mo 0.000 0.000 0.000; Cl -0.519 1.094 -1.872; Cl -2.207 -0.581 0.206; Cl -0.159 1.074 1.947; Cl 0.657 -2.104 -0.069; Cl 2.141 0.791 -0.194"}}, {"species": "Mo2Cl10", "spin_in_ωB97M-V": "triplet", "spins_relaxed_in_DFT": ["singlet", "triplet"], "other_low_spins'_electronic_energies_over_it_kJ_per_mol": {"broken-symmetry singlet": {"ωB97M-V": 0.5, "PBE0-D3(BJ)": 0.8, "r²SCAN-D4": 0.9, "ωB97M(2)": 0.5}}, "in_PBE0-D3(BJ)": {"ligands": [{"ligand": "Cl", "count": 8, "distances_Å": {"Mo–Cl": [2.247]}, "summed_bond_order": 1.01, "intrinsic_charge_e": -0.2}, {"ligand": "Cl, bridging", "count": 2, "distances_Å": {"Mo–Cl": [2.525, 2.525]}, "summed_bond_order": 0.82, "intrinsic_charge_e": -0.35}], "distances_from_the_first_centre_to_the_others_Å": [3.807], "first_centre's_charge_e": {"intrinsic": 1.19, "Bader": 2.14}, "atoms_Å": "Mo 0.000 0.000 0.000; Cl 0.254 -1.814 -1.302; Cl 0.013 -1.163 1.922; Cl 0.125 2.005 1.008; Cl -2.238 0.042 -0.194; Cl 2.523 0.101 -0.026; Mo 2.793 1.407 -2.170; Cl 2.540 3.221 -0.868; Cl 5.031 1.365 -1.977; Cl 2.780 2.570 -4.092; Cl 2.668 -0.597 -3.178; Cl 0.270 1.306 -2.144"}}, {"species": "MoCl4", "spin_in_ωB97M-V": "triplet", "spins_relaxed_in_DFT": ["singlet", "triplet"], "other_low_spins'_electronic_energies_over_it_kJ_per_mol": {"broken-symmetry singlet": {"ωB97M-V": 30.9, "PBE0-D3(BJ)": 34.4, "r²SCAN-D4": 39.8, "ωB97M(2)": 31.2}}, "in_PBE0-D3(BJ)": {"ligands": [{"ligand": "Cl", "count": 4, "distances_Å": {"Mo–Cl": [2.228]}, "summed_bond_order": 1.01, "intrinsic_charge_e": -0.28}], "centre's_charge_e": {"intrinsic": 1.14, "Bader": 1.87}, "atoms_Å": "Mo 0.000 0.000 0.000; Cl -0.652 1.949 -0.861; Cl 2.114 0.161 0.684; Cl -0.155 -1.589 -1.554; Cl -1.305 -0.518 1.730"}}, {"species": "Cl", "spin_in_ωB97M-V": "doublet"}], "relaxed_again_in_plane_waves": {"method": "From the same search, relaxed in rev-vdW-DF2 with the spin held, and with vibrations by finite differences. Its entropy is harmonic, at 1 bar, with softer modes raised to 50 cm⁻¹.", "species": [{"species": "MoCl5", "in_rev-vdW-DF2": {"spin": "doublet", "entropy_at_298_K_J_per_mol_K": 414, "wavenumbers_cm⁻¹_(imaginary_as_negative)": "50 57 120 140 169 171 176 312 375 381 402 429"}}, {"species": "Mo2Cl10", "in_rev-vdW-DF2": {"spin": "triplet", "entropy_at_298_K_J_per_mol_K": 644, "wavenumbers_cm⁻¹_(imaginary_as_negative)": "39 48 55 65 77 93 107 112 121 126 136 136 153 162 163 180 193 194 215 230 237 245 351 353 372 373 379 388 390 403"}, "other_low_spins'_electronic_energies_over_it_kJ_per_mol": {"singlet": {"rev-vdW-DF2": 0.7, "r²SCAN+rVV10": 1.0, "optB88-vdW": 0.6, "RPBE": 0.5}}}]}, "notes_on_the_results": {"doubts": ["In ωB97M-V the broken-symmetry singlet of Mo2Cl10 is only 0 kJ/mol higher, which is too little to be sure of its spin."]}, "run_times": ["search over shapes, conformers and spins, with the learned potential OrbMol-v2, 3 runs (5 to 12 atoms): 25 to 102 s each on 4 vCPUs (AMD EPYC).", "rev-vdW-DF2 relaxations and vibrations in plane waves, in the DFT code (6 atoms): 2,821 s on 8 vCPUs (AMD EPYC).", "single points in four functionals in plane waves, in the DFT code, 4 runs (1 to 6 atoms): 58 to 276 s each on 8 vCPUs (AMD EPYC).", "rev-vdW-DF2 relaxations and vibrations in plane waves, in the DFT code (12 atoms): 1,678 s on 16 vCPUs (AMD EPYC).", "single points in four functionals in plane waves, in the DFT code, 3 runs (12 atoms): 122 to 178 s each on 16 vCPUs (AMD EPYC).", "PBE0-D3(BJ) relaxations and vibrations, in the DFT code, 3 runs (1 to 6 atoms): 5 to 2,544 s each on 4 vCPUs (AMD EPYC).", "single points in four functionals, with PBE0's charges and bond orders, in the DFT code, 4 runs (1 to 6 atoms): 4 to 202 s each on 4 vCPUs (AMD EPYC).", "survey of the ways to fall apart, with the learned potential OrbMol-v2 (6 atoms): 27 s on 4 vCPUs (AMD EPYC).", "PBE0 single points without and with spin–orbit coupling, in the DFT code, 3 runs (2 to 6 atoms): 3 to 174 s each on 4 vCPUs (AMD EPYC).", "CCSD(T) in a triple-zeta basis, and MP2 in a quadruple-zeta one, in the DFT code (6 atoms): 497 s on 16 vCPUs (AMD EPYC).", "PBE0-D3(BJ) relaxations and vibrations, in the DFT code (12 atoms): 1,294 s on 32 vCPUs (AMD EPYC).", "single points in four functionals, with PBE0's charges and bond orders, in the DFT code, 2 runs (12 atoms): 240 to 276 s each on 16 vCPUs (AMD EPYC).", "PBE0 single points without and with spin–orbit coupling, in the DFT code (12 atoms): 263 s on 8 vCPUs (AMD EPYC).", "CCSD(T) in a triple-zeta basis, and MP2 in a quadruple-zeta one, in the DFT code (12 atoms): 318 s on one H200.", "CCSD(T) in a triple-zeta basis, and MP2 in a quadruple-zeta one, in the DFT code (5 atoms): 284 s on 8 vCPUs (AMD EPYC).", "CCSD(T) in a triple-zeta basis, and MP2 in a quadruple-zeta one, in the DFT code (1 atoms): 3 s on 4 vCPUs (AMD EPYC)."]}